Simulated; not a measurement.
{"formula": "NiRu3As8", "space_group": "P2/m", "property": "relaxed structure and formation energy", "method": {"name": "r²SCAN", "program": "dft", "known_error": "On compounds other than oxides and halides in our tests, it missed measured formation enthalpies by 0.06 eV per atom and volumes by 1.6% on average. Its competing phases and elements may have used any of our builds. Put on one zero, their energies agreed within 0.13 meV per atom in nine of ten, but about one magnetic run in fifty ended in another state."}, "notes": ["A learned potential took the relaxation's first steps, and DFT finished it. No distortion of lower symmetry was looked for, except any that an order of spins or orbitals brings, so the crystal may be unstable against one.", "The hull is built from a list of measured and predicted phases of these elements, in the same method. Most of those were relaxed by a learned potential and then loosely by DFT, which in a few left the potential's cell as it was.", "In our tests the cohesive energies of 22 transition metals missed by 0.4 eV per atom on average, and a compound carries its elements' errors in proportion.", "The states at the Fermi level are averaged over about 0.1 eV.", "A label such as Ru1 counts that element's sites, in the structure's order.", "Our list of phases has no other structure of this formula, so none was compared."], "structure": {"cell": {"a": 5.366, "b": 3.047, "c": 12.258, "beta": 89.94}, "sites": [["Ni", "1a", 0, 0, 0], ["Ru", "1c", 0, 0, 0.5], ["Ru", "2n", 0.4977, 0.5, 0.2457], ["As", "2m", 0.1705, 0, 0.8194], ["As", "2m", 0.1727, 0, 0.3154], ["As", "2n", 0.318, 0.5, 0.063], ["As", "2n", 0.3282, 0.5, 0.5677]], "relaxed_in": "r²SCAN", "before_relaxation": {"source": "a calculated one, made by putting other elements into a structure from the Materials Project or the Crystallography Open Database and relaxing it with the learned potential PET-OMat", "space_group": "P2/m", "cell": {"a": 5.407, "b": 3.048, "c": 12.358, "beta": 90.05}, "sites": [["Ni", "1a", 0, 0, 0], ["Ru", "1c", 0, 0, 0.5], ["Ru", "2n", 0.4982, 0.5, 0.2456], ["As", "2m", 0.1707, 0, 0.8196], ["As", "2m", 0.1717, 0, 0.3164], ["As", "2n", 0.3183, 0.5, 0.0638], ["As", "2n", 0.329, 0.5, 0.5681]]}}, "values": {"formation_energy_eV_per_atom": -0.381, "energy_above_hull_meV_per_atom": 28, "cohesive_energy_eV_per_atom": 4.26, "band_gap_eV": 0.0, "states_at_fermi_level_per_eV_per_atom": 0.38, "unenhanced_sommerfeld_coefficient_mJ_per_K2_per_mol_of_atoms": 0.89, "density_g_per_cm3": 7.97, "volume_Å3_per_atom": 16.7, "magnetic_order": "none", "dimensions_of_bonding": 3, "is_polar": false, "nearest_neighbours_Å": {"Ni–As": 2.39, "Ru–As": 2.44}, "neighbours": {"Ni": "6 As (2 at 2.39 and 4 at 2.41 Å) [NiAs₆ octahedron, angles 78 to 102°]", "Ru1 and Ru2": "6 As at 2.44 to 2.48 Å and 2 Ru at 3.05 Å [RuAs₆ octahedron, angles 76 to 104°]", "As1": "1 Ni at 2.39 Å, 2 Ru at 2.48 Å and 1 As at 2.48 Å", "As2 and As4": "3 Ru at 2.44 to 2.47 Å and 1 As at 2.48 Å", "As3": "2 Ni at 2.41 Å, 1 Ru at 2.44 Å and 1 As at 2.49 Å"}, "shortest_distances_of_other_pairs_Å": {"Ni–Ni": 3.05}, "lowest_mixture_of_other_formulas": [{"formula": "RuAs2", "space_group": "Pnnm", "share_of_atoms": 0.75, "formation_energy_eV_per_atom": -0.451, "structure_is_from": "the Materials Project"}, {"formula": "NiAs2", "space_group": "Pnnm", "share_of_atoms": 0.25, "formation_energy_eV_per_atom": -0.28, "structure_is_from": "the Materials Project"}], "energy_above_that_mixture_meV_per_atom": 28}, "notes_on_the_results": {"notes": ["Through its 6 As, Ni shares edges with 2 Ni, and corners with 8 Ru. Through its 6 As, Ru1 shares edges with 2 Ru, and corners with 8 Ru (Ru–As–Ru 125 to 126°). Through its 6 As, Ru2 shares edges with 2 Ru, and corners with 4 Ni and 4 Ru (Ru–As–Ru 125 to 126°).", "The formation energy is relative to ferromagnetic fcc Ni, hcp Ru and black As (not its usual form).", "No lower state came from starting with parallel or opposed spins."]}, "run_times": {"relaxation_and_ground_state": ["The learned potential PET-OMat, first guess at the structure, which DFT may not use (12 atoms): 11 s on 4 vCPUs (AMD EPYC).", "r²SCAN single point, 4 runs (12 atoms): from 17 s (160 k-points, light settings) to 44 s (48 k-points, spin-polarised) on 4 vCPUs (AMD EPYC), summing to 97 s.", "r²SCAN single point, 9 runs: from 10 s (12 atoms, 160 k-points, spin-polarised, light settings) to 27 s (24 atoms, 96 k-points, spin-polarised, light settings) on 16 vCPUs, summing to 2.8 min.", "r²SCAN relaxation (12 atoms, 180 k-points, 8 steps): 22 s on 16 vCPUs (AMD EPYC).", "r²SCAN single point with band energies (12 atoms, 216 k-points, bands at 300 k-points): 21 s on 16 vCPUs (AMD EPYC).", "Together these used 64 vCPU-minutes."]}}